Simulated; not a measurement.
{"formula": "RbLi2(IO3)3", "space_group": "P2_1/c", "property": "relaxed structure and formation energy", "method": {"name": "r²SCAN", "program": "our DFT code", "known_error": "On oxides and halides in our tests, it missed measured formation enthalpies by 0.07 eV per atom and volumes by 1% on average. Its competing phases and elements may have used any of our builds. Put on one zero, their energies agreed within 0.13 meV per atom in nine of ten, but about one magnetic run in fifty ended in another state."}, "notes": ["The values with spin–orbit coupling rest on a further run, with no atom moved. All the others leave it out. In our tests on six compounds, our DFT code and VASP differed by 0.01 eV per atom on average in the coupling's effect on the formation energy.", "The hull is built from a list of measured and predicted phases of these elements, in the same method. Most of those were relaxed by a learned potential and then loosely by DFT, which in a few left the potential's cell as it was.", "A label such as Li1 counts that element's sites, in the structure's order.", "The formation energy is relative to bcc Rb, bcc Li, solid I₂ and O₂ molecules.", "Our list of phases has no other structure of this formula, so none was compared.", "The gap in r²SCAN is typically 20 to 30% too narrow, by our tests."], "structure": {"cell": {"a": 8.342, "b": 11.11, "c": 11.289, "beta": 111.61}, "sites": [["Rb", "4e", 0.2099, 0.0433, 0.1604], ["Li", "4e", 0.1281, 0.2156, 0.8614], ["Li", "4e", 0.4843, 0.7113, 0.6501], ["I", "4e", 0.0887, 0.68, 0.9531], ["I", "4e", 0.2764, 0.5558, 0.3235], ["I", "4e", 0.4144, 0.1307, 0.5642], ["O", "4e", 0.0311, 0.7374, 0.3034], ["O", "4e", 0.0979, 0.2243, 0.5111], ["O", "4e", 0.1535, 0.5398, 0.1544], ["O", "4e", 0.1515, 0.0431, 0.8835], ["O", "4e", 0.2418, 0.7129, 0.5525], ["O", "4e", 0.3599, 0.2062, 0.4115], ["O", "4e", 0.3681, 0.58, 0.9123], ["O", "4e", 0.4563, 0.0413, 0.833], ["O", "4e", 0.4702, 0.2423, 0.1727]], "relaxed_in": "r²SCAN", "before_relaxation": {"source": "a measured one from the Crystallography Open Database", "space_group": "P2_1/c", "cell": {"a": 8.46, "b": 11.09, "c": 11.22, "beta": 112}, "sites": [["Rb", "4e", 0.208, 0.044, 0.162], ["Li", "4e", 0.119, 0.216, 0.875], ["Li", "4e", 0.491, 0.722, 0.665], ["I", "4e", 0.088, 0.68, 0.954], ["I", "4e", 0.281, 0.553, 0.326], ["I", "4e", 0.415, 0.131, 0.564], ["O", "4e", 0.044, 0.737, 0.309], ["O", "4e", 0.099, 0.22, 0.511], ["O", "4e", 0.156, 0.536, 0.158], ["O", "4e", 0.161, 0.04, 0.891], ["O", "4e", 0.244, 0.715, 0.557], ["O", "4e", 0.361, 0.202, 0.414], ["O", "4e", 0.372, 0.577, 0.915], ["O", "4e", 0.464, 0.047, 0.834], ["O", "4e", 0.476, 0.242, 0.172]]}}, "values": {"formation_energy_eV_per_atom": -1.012, "energy_above_hull_meV_per_atom": 0, "cohesive_energy_eV_per_atom": 3.23, "band_gap_eV": 4.33, "gap_is_direct": false, "least_direct_gap_eV": 4.37, "density_g_per_cm3": 4.26, "volume_Å3_per_atom": 16.21, "magnetic_order": "none", "formation_energy_with_spin_orbit_eV_per_atom": -1.0, "band_gap_with_spin_orbit_eV": 4.27, "least_direct_gap_with_spin_orbit_eV": 4.32, "dimensions_of_bonding": 3, "is_polar": false, "nearest_neighbours_Å": {"I–O": 1.8, "Li–O": 1.91, "Rb–O": 2.91}, "neighbours": {"Rb": "9 O at 2.91 to 3.20 Å", "Li1 and Li2": "4 O at 1.91 to 2.00 Å [LiO₄ tetrahedron, angles 92 to 120°]", "I1, I2 and I3": "3 O at 1.80 to 1.83 Å [IO₃ trigonal pyramid]", "O1, O2, O5, O8 and O9": "1 I at 1.80 to 1.83 Å, 1 Li at 1.91 to 1.96 Å and 1 Rb at 2.91 to 3.15 Å", "O3": "1 I at 1.81 Å", "O4": "1 I at 1.81 Å, 1 Li at 1.93 Å and 2 Rb at 2.98 and 3.03 Å", "O6": "1 I at 1.82 Å, 2 Li at 1.92 and 2.00 Å and 1 Rb at 3.20 Å", "O7": "1 I at 1.82 Å and 1 Rb at 2.99 Å"}, "shortest_distances_of_other_pairs_Å": {"Li–Li": 3.28, "Rb–Li": 3.67}, "lowest_mixture_of_other_formulas": [{"formula": "LiIO3", "space_group": "P4_2/n", "share_of_atoms": 0.667, "formation_energy_eV_per_atom": -1.0, "structure_is_from": "the Materials Project"}, {"formula": "RbIO3", "space_group": "R3m", "share_of_atoms": 0.333, "formation_energy_eV_per_atom": -1.006, "structure_is_from": "the Materials Project"}], "energy_above_that_mixture_meV_per_atom": -10}, "measured": ["Measured at an unlisted temperature: a = 8.460 Å, b = 11.090 Å, c = 11.220 Å and β = 112.00° (Koordinatsionnaya Khimiya 4, 444, 1978; COD 1527615). The relaxed volume is 0.3% smaller. In the measured cell, the relaxed fractional coordinates put every atom within 0.20 Å of its measured place. One Rb atom's nearest Li in the measured crystal lies at 3.57 Å, and in the relaxed one those two lie 3.72 Å apart. Either the calculation or the measurement may be at fault, since published coordinates are often much less sure than the cell.", "Measured: volume 16.21 Å³/atom (diffraction)."], "notes_on_the_results": {"notes": ["DFT reaches this structure both by itself and after a learned potential has taken the relaxation's first steps. No distortion of lower symmetry was looked for, except any that an order of spins or orbitals brings, so the crystal may be unstable against one.", "Through its 4 O, each Li shares corners with 1 Li (Li–O–Li 114°) and 4 I. Through their 3 O, I1 and I3 each share corners with 3 Li. Through its 3 O, I2 shares corners with 2 Li. That count leaves out Rb.", "The relaxed crystal is itself among the listed phases, one from the Materials Project, and the Materials Project or the COD lists a sample in its space group.", "No moments survive from a start with parallel spins.", "The band gap is indirect, from a point near k = (0.46, 0.3, −0.14) to a point near k = (0, 0.33, 0). The least direct gap lies at a point near k = (0.43, 0, −0.5). Here k is in the reciprocal axes of the conventional cell."]}, "run_times": {"relaxation_and_ground_state": ["The learned potential PET-MAD, first guess at the structure, which DFT may not use (60 atoms): 27 s on 4 vCPUs (AMD EPYC).", "Our DFT code, r²SCAN single point, 3 runs (60 atoms): from 15 s (12 k-points, spin-polarised) to 53 s (48 k-points) on 16 vCPUs, summing to 88 s.", "Our DFT code, r²SCAN single point (60 atoms, 6 k-points): 42 s on 4 vCPUs (Intel Xeon).", "Our DFT code, r²SCAN relaxation, 2 runs (60 atoms): 18 s (6 k-points, 7 steps) and 24 s (12 k-points, 8 steps) on 16 vCPUs (AMD EPYC).", "Our DFT code, r²SCAN single point with band energies, 3 runs (60 atoms, 12 k-points): from 23 s (bands at 27 k-points) to 65 s (bands at 57 k-points) on 16 vCPUs, summing to 2.1 min.", "Our DFT code, r²SCAN+SOC single point with band energies (60 atoms, 6 k-points, bands at 16 k-points): 49 s on 16 vCPUs (AMD EPYC).", "Together these used 86 vCPU-minutes."]}}